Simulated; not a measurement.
{"formula": "Mg2P2Se6", "space_group": "R-3", "property": "vacancy", "of": {"defect": "Mg vacancy", "charge": 0}, "method": {"name": "r²SCAN+rVV10 supercell, relaxed in a fixed cell", "program": "dft", "known_error": "In 25 pure metals the vacancy's energy was 0.3 eV from the measured one on average and up to 1.1 eV off, and five vacancies other than O's in compounds with a gap were 0.2 to 1.1 eV too low; no alloy or metallic compound was checked, and of magnetic compounds only two oxides, whose O vacancies were 0.3 and 0.9 eV too high."}, "notes": ["It is in a supercell of 70 atoms that repeats every 11.9 Å.", "In the compound the chemical potential of Mg is at most its element's, and wherever it is lower, the vacancy costs less by as much.", "Only the neutral defect was calculated, though in a crystal with a gap a charged one may cost less.", "The remaining notes are on the crystal's structure and ground state.", "The gap in r²SCAN+rVV10 is typically 20 to 30% too narrow, by our tests."], "structure": {"cell": {"a": 6.394, "c": 20.234}, "sites": [["Mg", "6c", 0, 0, 0.1678], ["P", "6c", 0, 0, 0.4451], ["Se", "18f", 0.0016, 0.3384, 0.2514]], "relaxed_in": "r²SCAN+rVV10", "starting_structure": "a measured one from the Crystallography Open Database"}, "values": {"formation_energy_with_its_atom_put_in_its_element_eV": 5.06, "the_same_with_no_atom_moved_eV": 5.14, "element_as": "hcp Mg (space group P6_3/mmc)", "change_of_net_moment_muB": 2.0}, "ground_state": {"method": "r²SCAN+rVV10", "program": "dft", "energy_above_hull_meV_per_atom": 0, "magnetic_order": "none"}, "notes_on_the_results": {"notes": ["Relaxing moves the nearest atoms: 6 Se by 0.03 Å inwards.", "The crystal's gap in r²SCAN+rVV10 is 2.44 eV, and the vacancy leaves 2.0 empty states about 0.2 eV above the valence band.", "A learned potential (PET-OMat) gave DFT its first guess, and found no other low minimum by pushing the atoms around this vacancy. Four further starting structures for DFT had a new bond between two of the vacancy's anions. Those gave no clearly lower form. Also relaxed: the same site from a starting structure with bonded anions, 0.05 eV higher (its largest move is Se's 0.91 Å and its shortest new contact is Se–Se at 2.41 Å). A hybrid might put the form with bonded anions lowest, since a functional without exact exchange favours holes that are spread out. HSE with 34.5% exact exchange and spin–orbit coupling puts the Te–Te pair of CdTe's Cd vacancy 0.52 eV under the tetrahedral form (Kavanagh et al., arXiv:2103.00984)."]}, "run_times": {"this_property": ["The learned potential PET-OMat, relaxations of a supercell with a vacancy (69 atoms, 1 defect position): 37 s on 16 vCPUs (AMD EPYC).", "r²SCAN+rVV10 relaxation in a fixed cell, 10 runs (4 k-points): from 20 s (69 atoms, 5 steps) to 66 s (69 atoms, spin-polarised, 4 steps) on 16 vCPUs (AMD EPYC), summing to 7.9 min.", "r²SCAN+rVV10 single point, 21 runs (69 atoms): from 24 s (4 k-points, spin-polarised) to 1.7 min (3×3×3 k-mesh) on 16 vCPUs (AMD EPYC), summing to 17 min.", "r²SCAN+rVV10 single point, 2 runs (10 atoms): 7 s (28 k-points) and 13 s (189 k-points) on 4 vCPUs (AMD EPYC).", "Together these used 6.8 vCPU-hours.", "Its runs, timed or not, include those on the perfect crystal, but not any shared ones behind its element's energy."]}}